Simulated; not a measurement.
{"fragment": "CH3C(CH2)CH2", "formula": "C4H7", "face": "RuAl(110)", "about": "Part of a network of reactions for the thermal atomic layer deposition of RuAl on itself. The slab was cut from the crystal at rev-vdW-DF2's lattice (a = 2.993 Å), and is 6.3 Å thick, with its lowest 50% of atoms held and Al and Ru outermost. In rev-vdW-DF2 its surface energy is 42% above that of the lowest face that was tried, (100), at chemical potentials midway between those of the film's equilibria with its two neighbouring solids. In rev-vdW-DF2's tests of this slab with Cl, CO and an adatom, a finer k-mesh than the energies' moved an energy of adsorption by up to 0.007 eV (0.4%), a wider cell (where the site was the same) by 0.01 eV (0.6%), and more held layers by 0.05 eV (2.7%), where the percentages are of those energies' mean size. The clean slab has no moment in rev-vdW-DF2, but r²SCAN+rVV10 has a magnetic state that is 1 meV an atom lower, which isn't used.", "method": "Plane-wave PAW DFT. rev-vdW-DF2 made the structures and vibrations, from starts that learned potentials proposed, and r²SCAN+rVV10, optB88-vdW and RPBE are single points on those structures. optB88-vdW is close kin to rev-vdW-DF2, so their agreement shows little, and RPBE has no dispersion, so it binds large fragments too weakly. A star marks what is adsorbed. Each fragment is alone in its cell on a clean face, where a film that grows is crowded and rough. Energies are electronic, with no zero-point energy unless they say so. The slab is Al32Ru32, with its lowest 32 atoms held, in a cell of 1.01 nm² by 25 Å, with a dipole correction. Its k-mesh is 2×2 shifted for structures and 3×3 for energies, which are extrapolated from a Gaussian smearing of 0.2 eV. Each energy had a search for lower electronic states. rev-vdW-DF2's also tested for a magnet, and the other methods have spin only where it found one. Free molecules and solids were relaxed in rev-vdW-DF2 too, in cells and meshes of their own, and each method has one cutoff for them and the slab. Atoms count as bonded within 1.22 times the sum of their covalent radii plus 0.1 Å, and hollows of different stacking aren't told apart. Wavenumbers are with the slab held still, so by the reduced mass the stretch of a bond to one of its atoms is too low, by up to about half where that atom is much the lighter.", "search": "The learned potential PET-MAD relaxed 112 starts, which were made by docking it at random sites. It then tried 64 changes to the lowest. Another learned potential relaxed 144 more starts. DFT relaxed 5 of the proposed structures.", "known_errors": ["Against 9 binding energies of H, O and small molecules on Ru, Rh and Ir, derived from measurements, the mean absolute error was 0.33 eV (29% of the mean size) in rev-vdW-DF2, 0.49 (43%) in r²SCAN+rVV10, 0.33 (29%) in optB88-vdW and 0.29 (25%) in RPBE. In rev-vdW-DF2, all of them were too strong. RPBE's error is mostly that of NH₃ and two alkanes, which it binds too weakly or not at all. In rev-vdW-DF2, 7 differences between them of over 0.2 eV (0.61 on average) were 25% off, and 100% had the right sign. So rev-vdW-DF2 missed our pass mark (0.2 eV and 25%, with differences under 50% off and 85% right in sign). Trends between faces are barely tested. No measured case had a halogen, a precursor or a large ligand, or was on Mo or a compound.", "A random 75 early fragments were searched again, about three times as hard and from another seed. In rev-vdW-DF2 that found a state over 0.1 eV lower (3% of a mean formation energy) in 6 of them, by at most 0.8 eV. The larger ones among them had had about 50 to 65 starts on PET-MAD, where later ones have 112."], "first_starts_that_became_something_else_on_PET-MAD": {"cyclo[C(CH3)CH2CH2]*": 1}, "formation_energy_eV": {"reaction": "4 CH4(g) → CH3C(CH2)CH2* + 4.5 H2(g)", "rev-vdW-DF2": 2.2, "r²SCAN+rVV10": 2.43, "optB88-vdW": 2.29, "RPBE": 3.68, "range": "1.48 eV, 56% of their mean size (0.23 eV without RPBE)", "signs": "agree"}, "in_rev-vdW-DF2": {"bonded": "C to 1 Ru (×2); C to 1 Al and 2 Ru", "bonds_to_the_slab_Å": {"C1–Ru(s)": [2.24], "C4–Ru(s)": [2.12], "C5–Ru(s)": [2.28, 2.37], "C5–Al(s)": [2.47]}, "own_bonds_Å": {"C1–C4": 1.44, "C4–C5": 1.47, "C5–H6": 1.14, "C4–C8": 1.5}, "bader_charge_e": -0.49, "bader_charges_e": {"C1": -0.17, "C4": -0.07, "C5": -0.36, "C8": 0.03}, "work_function_eV": {"clean": 4.91, "with_it": 4.29}, "d_band_centre_of_the_bonded_atoms_when_clean_eV": -0.83, "largest_move_of_a_slab_atom_Å": 0.29, "wavenumbers_cm-1": "66 79 139 214 256 316 345 372 428 528 742 758 805 917 957 990 1001 1035 1075 1255 1302 1330 1357 1414 1426 1437 2508 2896 2906 2966 2981 2999 3055", "poses_and_their_eV_above_it_on_the_structures_mesh": [["C to 1 Ru (×2); C to 1 Al and 2 Ru", 0.0], ["C to 1 Al and 2 Ru; C to 1 Ru (×2)", 0.0], ["C to 1 Ru (×2); C to 1 Al and 2 Ru; H to 1 Ru", 0.04]], "structure_Å": "C1 0.00 0.00 2.29; H2 -0.85 0.65 2.51; H3 0.95 0.40 2.65; C4 -0.19 -1.42 2.32; C5 -1.50 -1.86 1.84; H6 -1.72 -2.97 2.04; H7 -2.35 -1.25 2.21; C8 0.75 -2.34 3.07; H9 0.68 -3.38 2.72; H10 1.79 -2.01 2.97; H11 0.48 -2.32 4.14; Ru(s) -0.13 -0.95 0.26; Al(s) -2.77 -0.93 -0.06; Ru(s) -1.82 -3.38 0.05"}, "run_times": ["a search for a fragment's poses with the learned potential PET-MAD (75 atoms): 196 s on 16 vCPUs (AMD EPYC).", "relaxations with a learned potential, and not DFT (75 atoms): 17 s on one shared H100.", "rev-vdW-DF2 relaxation of a slab, 6 runs (64 to 75 atoms): 22 to 227 s each on 16 vCPUs (AMD EPYC, Intel Xeon).", "rev-vdW-DF2 single point on a slab, with a search for lower electronic states, 3 runs (64 to 75 atoms): 15 to 615 s each on 16 vCPUs (AMD EPYC, Intel Xeon).", "r²SCAN+rVV10 single point on a slab, with a search for lower electronic states, 2 runs (64 to 75 atoms): 93 to 202 s each on 16 vCPUs (AMD EPYC, Intel Xeon).", "optB88-vdW single point on a slab, with a search for lower electronic states, 2 runs (64 to 75 atoms): 29 to 140 s each on 16 vCPUs (AMD EPYC, Intel Xeon).", "RPBE single point on a slab, with a search for lower electronic states, 2 runs (64 to 75 atoms): 24 to 31 s each on 16 vCPUs (AMD EPYC).", "rev-vdW-DF2 force constants of an adsorbate by finite differences in the DFT code, 2 runs (75 atoms): 280 to 411 s each on 16 vCPUs (AMD EPYC)."]}